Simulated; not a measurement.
{"formula": "AgAsF6", "space_group": "P-31c", "property": "electric field gradients and quadrupole couplings", "method": {"name": "r²SCAN", "program": "dft", "known_error": "In our tests on 74 crystals, 83 quadrupole couplings of various elements lay typically 10% from the measured ones, and within 25% four times in five, though small ones can be far off."}, "notes": ["The gradients are for atoms at rest. Vzz is the tensor's principal value of largest size. A coupling is the size of eQVzz/h, for the isotope's tabulated quadrupole moment Q (Stone, IAEA, INDC(NDS)-0833, 2021).", "The remaining notes are on the crystal's structure and ground state.", "r²SCAN puts Cu's and Ag's filled d levels too high, so such a compound's gap is typically 1 to 2 eV too narrow, and can close."], "values": {"sites": {"Ag": {"Vzz_1e21_V_per_m2": -0.59, "asymmetry": 0.0}, "As": {"Vzz_1e21_V_per_m2": -0.184, "asymmetry": 0.0, "Vzz_axis": "along c", "isotope": "75As", "quadrupole_coupling_size_MHz": 1.39, "highest_NQR_line_MHz": 0.693}, "F": {"Vzz_1e21_V_per_m2": 19.8, "asymmetry": 0.1}}}, "structure": {"cell": {"a": 5.153, "c": 9.784}, "sites": [["Ag", "2c", "1/3", "2/3", 0.25], ["As", "2b", 0, 0, 0], ["F", "12i", 0.0349, 0.2918, 0.603]], "relaxed_in": "r²SCAN", "starting_structure": "a calculated one from the Alexandria database"}, "ground_state": {"method": "r²SCAN", "program": "dft", "energy_above_hull_meV_per_atom": 0, "magnetic_order": "none"}, "notes_on_the_results": {"notes": ["By Löwdin's projections, As's p orbital along the axis of Vzz holds 0.56 electrons, and the two across it 0.56 each on average. These counts move charge from anions to cations, so they compare only between sites with like neighbours, and to about 0.03 electron. In our tests an imbalance of under 0.2 electron followed the gradient poorly."]}, "run_times": {"this_property": ["r²SCAN single point with electric field gradients (16 atoms, 196 k-points): 11 s on 4 vCPUs (AMD EPYC).", "r²SCAN single point (16 atoms, 196 k-points): 18 s on 4 vCPUs (AMD EPYC).", "Together these used 1.9 vCPU-minutes."]}}